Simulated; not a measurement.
{"formula": "Tb7MnBr12", "space_group": "R-3", "property": "phonon spectrum", "method": {"name": "harmonic phonons by finite displacements in r²SCAN+rVV10", "program": "Our DFT code for the forces and phonopy 4.13 for the interpolation, with our own scripts for the force constants and sums", "known_error": "In our tests of r²SCAN on magnetic insulators, mostly with a U, the highest optical frequency at Γ, without any longitudinal shift, was typically 1% from the measured one and at worst 35% (17 crystals), and the entropy, which lacks the spins' part, up to 22% too low (4)."}, "notes": ["The force constants are from frozen waves at 4 distinct wavevectors, on a superlattice that is at least 18 Å across.", "The sums over the modes are given whether or not the crystal survives to each temperature, and leave out anharmonicity, thermal expansion and the spins' part.", "The sums also lack the part of the 4f electrons that are held in the core.", "An instability between the calculated wavevectors could be missed, as could a weak one to a uniform strain.", "The Debye temperature is that of a Debye spectrum with the same mean frequency, and can lie far from the usual one, which rests on the sound waves.", "The dispersion's lines are in the reciprocal axes of the conventional cell, and run from Γ up to the wave that doubles the primitive cell. A point with * is interpolated, which is least sure for the lowest branches, and can make a real mode imaginary. Without the LO–TO splitting, its longitudinal modes may be too low at ζ = 0, and any interpolated point is less sure.", "Wavevectors q are in the reciprocal axes of the conventional cell. After ≡ comes the shortest equivalent one.", "Our tests of these vibrations against measurement had no crystal with a partly filled 4f shell in the core.", "The remaining notes are on the crystal's structure and ground state.", "Tb is calculated as trivalent, with its 4f electrons held in the core, so their moment and levels are left out. Its PAW file is pslibrary's, regenerated with an added f projector that was set by agreement with VASP.", "Without a U, the gap in r²SCAN+rVV10 of a compound with moments on an open d shell can be several times too narrow.", "r²SCAN+rVV10 can choose the wrong magnetic order, or give one to a crystal that really has none."], "caution": "Some of these results are doubtful; see the notes after them.", "values": {"has_imaginary_modes": false, "highest_frequency_cm-1": 229, "optical_frequencies_at_gamma_cm-1": [26, 41, 45, 45, 49, 49, 49, 49, 50, 54, 59, 59, 67, 75, 75, 79, 82, 82, 91, 97, 97, 101, 104, 104, 110, 110, 110, 115, 115, 120, 120, 120, 121, 124, 124, 129, 133, 136, 136, 138, 138, 142, 142, 144, 146, 149, 149, 149, 150, 150, 154, 161, 167, 167, 217, 222, 222], "frequencies_at_zone_boundary_cm-1": {"q = (0, 1/2, 1) ≡ (1/2, 1/2, 0)": [22, 26, 33, 37, 41, 43, 44, 45, 46, 51, 52, 52, 56, 58, 62, 72, 81, 81, 82, 83, 83, 91, 94, 95, 98, 100, 102, 104, 107, 112, 113, 114, 115, 117, 117, 119, 119, 124, 125, 132, 133, 134, 137, 138, 142, 146, 147, 147, 148, 149, 149, 152, 157, 165, 169, 171, 172, 217, 223, 229], "q = (1/2, 0, 1/2)": [24, 26, 29, 31, 35, 41, 44, 45, 45, 48, 49, 53, 55, 64, 65, 68, 79, 80, 80, 81, 83, 94, 97, 98, 99, 100, 103, 103, 109, 111, 111, 114, 117, 118, 120, 121, 121, 127, 128, 133, 136, 139, 140, 140, 142, 143, 145, 146, 147, 148, 148, 150, 153, 159, 168, 170, 175, 218, 222, 226], "q = (0, 0, 3/2) ≡ (0, 1, 1/2)": [29, 29, 29, 35, 43, 43, 45, 50, 50, 53, 54, 55, 55, 64, 64, 69, 81, 82, 82, 84, 84, 96, 96, 96, 98, 98, 98, 102, 106, 106, 110, 111, 111, 118, 118, 119, 120, 120, 130, 130, 131, 140, 140, 141, 141, 141, 141, 147, 147, 147, 149, 149, 151, 166, 176, 176, 179, 216, 226, 226]}, "dispersion_cm-1": {"(ζ, 0, 0)": {"ζ = 0": [0, 0, 0, 26, 41, 45, 45, 49, 49, 49, 49, 50, 54, 59, 59, 67, 75, 75, 79, 82, 82, 91, 97, 97, 101, 104, 104, 110, 110, 110, 115, 115, 120, 120, 120, 121, 124, 124, 129, 133, 136, 136, 138, 138, 142, 142, 144, 146, 149, 149, 149, 150, 150, 154, 161, 167, 167, 217, 222, 222], "ζ = 3/4*": [23, 30, 33, 36, 39, 42, 43, 47, 48, 49, 50, 53, 56, 58, 61, 72, 80, 81, 81, 83, 84, 91, 94, 96, 97, 100, 101, 106, 109, 110, 113, 114, 115, 116, 118, 118, 119, 124, 126, 132, 132, 134, 137, 140, 142, 143, 146, 146, 148, 150, 151, 153, 155, 166, 170, 170, 172, 217, 224, 227], "ζ = 3/2": [22, 26, 33, 37, 41, 43, 44, 45, 46, 51, 52, 52, 56, 58, 62, 72, 81, 81, 82, 83, 83, 91, 94, 95, 98, 100, 102, 104, 107, 112, 113, 114, 115, 117, 117, 119, 119, 124, 125, 132, 133, 134, 137, 138, 142, 146, 147, 147, 148, 149, 149, 152, 157, 165, 169, 171, 172, 217, 223, 229]}, "(ζ, ζ, 0)": {"ζ = 0": [0, 0, 0, 26, 41, 45, 45, 49, 49, 49, 49, 50, 54, 59, 59, 67, 75, 75, 79, 82, 82, 91, 97, 97, 101, 104, 104, 110, 110, 110, 115, 115, 120, 120, 120, 121, 124, 124, 129, 133, 136, 136, 138, 138, 142, 142, 144, 146, 149, 149, 149, 150, 150, 154, 161, 167, 167, 217, 222, 222], "ζ = 1/3*": [19, 24, 30, 37, 37, 43, 44, 45, 47, 50, 51, 52, 55, 58, 62, 71, 78, 80, 80, 82, 84, 91, 95, 97, 98, 100, 103, 106, 108, 111, 113, 114, 115, 116, 118, 119, 121, 123, 128, 132, 133, 135, 137, 139, 141, 144, 146, 147, 148, 149, 150, 152, 156, 164, 167, 168, 171, 217, 223, 227], "ζ = 1/2": [22, 26, 33, 37, 41, 43, 44, 45, 46, 51, 52, 52, 56, 58, 62, 72, 81, 81, 82, 83, 83, 91, 94, 95, 98, 100, 102, 104, 107, 112, 113, 114, 115, 117, 117, 119, 119, 124, 125, 132, 133, 134, 137, 138, 142, 146, 147, 147, 148, 149, 149, 152, 157, 165, 169, 171, 172, 217, 223, 229]}, "(0, 0, ζ)": {"ζ = 0": [0, 0, 0, 26, 41, 45, 45, 49, 49, 49, 49, 50, 54, 59, 59, 67, 75, 75, 79, 82, 82, 91, 97, 97, 101, 104, 104, 110, 110, 110, 115, 115, 120, 120, 120, 121, 124, 124, 129, 133, 136, 136, 138, 138, 142, 142, 144, 146, 149, 149, 149, 150, 150, 154, 161, 167, 167, 217, 222, 222], "ζ = 3/4*": [30, 33, 34, 34, 38, 39, 39, 47, 47, 49, 49, 49, 58, 62, 62, 70, 78, 78, 81, 83, 83, 93, 96, 96, 98, 103, 103, 106, 106, 111, 113, 115, 115, 117, 117, 117, 123, 123, 127, 134, 134, 136, 136, 140, 143, 143, 143, 147, 149, 149, 153, 153, 156, 161, 170, 170, 171, 218, 225, 225], "ζ = 3/2": [29, 29, 29, 35, 43, 43, 45, 50, 50, 53, 54, 55, 55, 64, 64, 69, 81, 82, 82, 84, 84, 96, 96, 96, 98, 98, 98, 102, 106, 106, 110, 111, 111, 118, 118, 119, 120, 120, 130, 130, 131, 140, 140, 141, 141, 141, 141, 147, 147, 147, 149, 149, 151, 166, 176, 176, 179, 216, 226, 226]}}, "density_of_states": {"bin_width_cm-1": 20, "percent_of_modes": [1, 8, 14, 7, 13, 17, 13, 16, 6, 0, 2, 3]}, "mean_frequency_cm-1": 108, "mean_frequency_by_element_cm-1": {"Tb": 105, "Mn": 201, "Br": 102}, "debye_temperature_of_the_mean_frequency_K": 207, "widest_gap_cm-1": 37, "branch_groups": [{"branches": 57, "range_cm-1": [0, 179], "kinetic_energy_percent": {"Br": 63, "Tb": 36}}, {"branches": 3, "range_cm-1": [216, 229], "kinetic_energy_percent": {"Mn": 83, "Tb": 15}}], "zero_point_energy_meV_per_atom": 20.0, "vibrational_free_energy_meV_per_atom": {"50 K": 18, "100 K": 11, "200 K": -18, "298 K": -59, "600 K": -229, "1000 K": -515}, "vibrational_entropy_J_per_K_mol_atoms": {"50 K": 8.4, "100 K": 19.9, "200 K": 35.2, "298 K": 44.8, "600 K": 62.0, "1000 K": 74.7}, "isochoric_heat_capacity_J_per_K_mol_atoms": {"50 K": 12.6, "100 K": 20.1, "200 K": 23.5, "298 K": 24.3, "600 K": 24.8, "1000 K": 24.9}, "isochoric_specific_heat_at_298_K_J_per_g_K": 0.228, "mean_on_site_force_constant_N_per_m": {"Tb": 123, "Mn": 139, "Br": 57}, "rms_displacement_along_one_axis_at_298_K_Å": {"Tb": 0.113, "Mn": 0.102, "Br": 0.145}, "rms_displacement_along_one_axis_at_0_K_Å": {"Tb": 0.037, "Mn": 0.044, "Br": 0.052}, "rms_displacement_by_axis_at_298_K_Å": {"Tb": {"c": 0.12, "perpendicular to c": 0.11}, "Mn": {"c": 0.111, "perpendicular to c": 0.097}, "Br": {"c": 0.145, "perpendicular to c": 0.145}}}, "structure": {"cell": {"a": 14.52, "c": 10.101}, "sites": [["Tb", "3a", 0, 0, 0], ["Tb", "18f", 0.0453, 0.1675, 0.3518], ["Mn", "3b", 0, 0, 0.5], ["Br", "18f", 0.0174, 0.5872, 0.1605], ["Br", "18f", 0.0493, 0.179, 0.8427]], "relaxed_in": "r²SCAN+rVV10", "starting_structure": "a calculated one from the Materials Project"}, "ground_state": {"method": "r²SCAN+rVV10", "program": "our DFT code", "energy_above_hull_meV_per_atom": 23, "magnetic_order_without_4f_moments": "antiferromagnetic"}, "notes_on_the_results": {"notes": ["No Born charges could be had, so the LO–TO splitting is left out near Γ, and the top of each band of modes may be too low. So may the highest frequency, and any gap between the bands may be too wide or not be real.", "The zone's boundary is listed only where a wave doubles the cell. The softest mode there has 61% of its kinetic energy on Tb and 38% on Br. Tb moves furthest.", "The forces are those of its calculated antiferromagnetic order at 0 K."]}, "run_times": {"this_property": ["Our DFT code, r²SCAN+rVV10 single point, 97 runs (spin-polarised): from 98 s to 12 min (both of those: 40 atoms, 4×4×4 k-mesh) on 16 vCPUs, summing to 12 h.", "Our DFT code, PBEsol+U single point, 3 runs (40 atoms, spin-polarised): from 34 s to 46 s (both of those: 3×3×3 k-mesh) on 16 vCPUs (AMD EPYC), summing to 1.9 min.", "Our DFT code, PBEsol+U search for the lowest filling of the orbitals (40 atoms, 4 k-points, spin-polarised, light settings): 46 s on 4 vCPUs (AMD EPYC).", "Our DFT code, PBEsol+U relaxation (40 atoms, 3×3×3 k-mesh, spin-polarised, 7 steps): 3.2 min on 16 vCPUs (AMD EPYC).", "Our DFT code, PBEsol+U single point with band energies, 3 runs (40 atoms, 32 k-points, spin-polarised): from 2.9 min (bands at 35 k-points) to 4.7 min (bands at 49 k-points) on 16 vCPUs (AMD EPYC), summing to 11 min.", "phonopy, phonon spectrum and thermal properties from given force constants (20 atoms): 2 s on 4 vCPUs (AMD EPYC).", "phonopy, phonon density of states from given force constants (20 atoms): 2 s on 4 vCPUs (AMD EPYC).", "phonopy, phonon dispersion from given force constants (20 atoms): 2 s on 4 vCPUs (AMD EPYC).", "Together these used 201 vCPU-hours."]}}